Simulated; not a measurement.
{"formula": "W3Rh2Ir3", "space_group": "Immm", "property": "plasma frequency and Fermi velocity", "method": {"name": "r²SCAN", "program": "The DFT code and BoltzTraP2 26.3.1", "known_error": "In our tests on 28 metals, its plasma frequencies missed the measured ones by 13% in the median and were mostly too high, most of all in the magnets Fe and FeSn, at 1.7 and 2.6 times the measured."}, "notes": ["BoltzTraP2 interpolated the bands from 711 irreducible k-points. The sums over the Fermi surface are at 300 K, without spin–orbit coupling. The plasma frequency is Drude's, unscreened. All electrons are taken to have one mean free path λ, which isn't calculated. Correlations that make electrons heavier are left out."], "structure": {"cell": {"a": 3.871, "b": 3.891, "c": 15.498}, "sites": [["W", "2a", 0, 0, 0], ["W", "4j", 0.5, 0, 0.3719], ["Rh", "4i", 0, 0, 0.2519], ["Ir", "2c", 0.5, 0.5, 0], ["Ir", "4j", 0.5, 0, 0.1235]], "relaxed_in": "r²SCAN", "starting_structure": "a calculated one from the Alexandria database"}, "values": {"plasma_frequency_eV": 5.26, "rms_fermi_velocity_1e5_m_per_s": 5.29, "resistivity_times_mean_free_path_1e-16_ohm_m2": 10.5, "lowest_plasma_frequency_eV": 4.0, "highest_plasma_frequency_eV": 6.09, "resistivity_times_mean_free_path_along_best_axis_1e-16_ohm_m2": 7.75, "resistivity_times_mean_free_path_along_worst_axis_1e-16_ohm_m2": 18.5}, "ground_state": {"method": "r²SCAN", "program": "dft", "energy_above_hull_meV_per_atom": 58, "magnetic_order": "none"}, "notes_on_the_results": {"notes": ["The plasma frequency is 6.09 eV along b, 5.49 along a and 4.00 along c, with a root mean square of 5.26. On their own k-mesh, these sums have 0.55 states per eV and atom at the Fermi level.", "The resistivity times λ is 7.75 × 10⁻¹⁶ Ω m² along b, 9.64 along a and 18.5 along c, with a harmonic mean of 10.5."]}, "run_times": {"this_property": ["r²SCAN single point with band energies (8 atoms, 392 k-points, bands at 110 k-points): 14 s on 4 vCPUs (AMD EPYC).", "r²SCAN single point with band energies, 4 runs (8 atoms, 392 k-points): from 8 s (bands at 320 k-points) to 19 s (bands at 711 k-points) on 16 vCPUs (AMD EPYC), summing to 50 s.", "BoltzTraP2, band interpolation and Boltzmann transport, 3 runs (8 atoms, 9 bands): from 9 s (110 irreducible k-points) to 15 s (278 irreducible k-points) on 4 vCPUs (Intel Xeon), summing to 37 s.", "Together these used 17 vCPU-minutes."]}}